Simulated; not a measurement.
{"formula": "YCu2", "space_group": "Imma", "property": "relaxed structure and ground state", "method": {"name": "rev-vdW-DF2", "program": "VASP 6.6.1", "in_general": "The crystal is relaxed with density functional theory in VASP, a plane-wave PAW code, using rev-vdW-DF2, a nonlocal van der Waals functional, with spin. DFT starts from a learned potential's guess (PET-MAD or PET-OMat) where that lies near the starting structure, and from the starting structure too where the guess goes far. A few collinear magnetic orders are tried wherever a moment survives, and the relaxation keeps the starting symmetry unless such an order lowers it. All this is at 0 K, for perfectly ordered crystals, without zero-point energy, spin–orbit coupling or a Hubbard U. VASP gives the energies, forces and stresses, and our own optimiser moves the atoms and the cell, with the stress corrected for the finite cutoff."}, "values": {"volume_Å3_per_atom": 17.66, "density_g_per_cm3": 6.77, "formation_energy_eV_per_atom": -0.301, "band_gap_eV": 0.0, "magnetic_order": "none"}, "structure": {"cell": {"a": 4.251, "b": 6.796, "c": 7.335}, "sites": [["Y", "4e", 0, 0.25, 0.0434], ["Cu", "8h", 0, 0.0498, 0.6645]], "relaxed_in": "rev-vdW-DF2", "starting_structure": "a measured one from the Crystallography Open Database", "before_relaxation": {"space_group": "Imma", "cell": {"a": 4.308, "b": 6.891, "c": 7.303}, "sites": [["Y", "4e", 0, 0.25, 0.046], ["Cu", "8h", 0, 0.052, 0.662]]}}, "measured": ["Measured at an unlisted temperature: a = 4.308 Å, b = 6.891 Å and c = 7.303 Å (Kejriwal and Ryba, Acta Crystallographica 16, 853, 1963; COD 2310298). The relaxed volume is 2.3% smaller. In the measured cell, the relaxed fractional coordinates put every atom within 0.03 Å of its measured place."], "notes_on_the_results": {"notes": ["Relaxed YCu₂: space group Imma, 6 atoms in the primitive cell, 17.66 Å³ per atom, 6.77 g/cm³", "Neighbours: Y has 12 Cu at 2.95 to 3.09 Å and 2 Y at 3.46 Å. Cu has 4 Cu (2 at 2.47, 1 at 2.51 and 1 at 2.72 Å) and 6 Y at 2.95 to 3.09 Å.", "Formation energy: −0.301 eV per atom, from hcp Y (space group P6_3/mmc) and fcc Cu (space group Fm-3m).", "Magnetism: no moments. No lower state came from starting with parallel spins.", "Band gap (rev-vdW-DF2): none, so it is a metal. The density of states at the Fermi level, averaged over about 0.1 eV, is 0.59 per eV per atom."]}, "run_times": {"this_calculation": ["VASP, rev-vdW-DF2 single point, 4 runs (6 atoms): from 29 s (45 k-points, spin-polarised, light settings) to 2.2 min (256 k-points, spin-polarised, light settings) on 16 vCPUs, summing to 5.6 min.", "The learned potential PET-OMat, finite-difference Hessian to precondition DFT's relaxation, 2 runs (6 atoms): 8 s each on 4 vCPUs.", "VASP, rev-vdW-DF2 relaxation, 2 runs (6 atoms): 5.0 min (180 k-points, 6 steps) and 6.5 min (500 k-points, 3 steps) on 16 vCPUs (AMD EPYC).", "VASP, rev-vdW-DF2 single point with band energies (6 atoms, 500 k-points, bands at 228 k-points): 2.6 min on 16 vCPUs (AMD EPYC).", "Together these used 5.3 vCPU-hours."]}}